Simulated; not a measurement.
{"formula": "TlBS2", "space_group": "R-3m", "property": "refractive index and optical absorption", "method": {"name": "r²SCAN by independent particles, moved to HSE06's gap, without excitons, local fields, phonons or spin–orbit coupling", "program": "dft", "known_error": "In our tests on 54 crystals with direct gaps over 1.2 eV, it missed the refractive index measured below the gap by 3% on average, while Abbe numbers were about a quarter too high, and absorption near the edge was often only half the measured."}, "notes": ["If p, d or f levels of Tl form a band edge, spin–orbit coupling mixes them, which can brighten a weak or forbidden transition, though not one that parity forbids, and can shrink the spread between polarisations.", "The onsets share the error of HSE06's gap. In our tests on 150 semiconductors to which it gave 1 to 4 eV, HSE06 missed the measured gap by 0.3 eV on average, and was up to about 1 eV too narrow in ionic ones.", "Coordinates of k are in the reciprocal axes of the conventional cell.", "The remaining notes are on the crystal's structure and ground state.", "The gap in r²SCAN is typically 20 to 30% too narrow, by our tests."], "caution": "Some of these results are doubtful; see the notes after them.", "structure": {"cell": {"a": 10.01, "c": 17.75}, "sites": [["Tl", "18h", 0.1338, 0.8662, 0.0919], ["B", "18h", 0.1022, 0.8978, 0.2959], ["S", "18h", 0.1062, 0.8938, 0.7375], ["S", "18h", 0.1256, 0.8744, 0.4056]], "relaxed_in": "r²SCAN", "starting_structure": "a measured one from the Crystallography Open Database"}, "values": {"refractive_index_at_long_wavelengths": 2.59, "electronic_permittivity": 6.71, "refractive_index_at_589_nm": 2.82, "refractive_index_at_589_nm_by_polarisation": {"across c": 2.86, "along c": 2.74}, "birefringence_at_long_wavelengths": 0.083, "birefringence_at_589_nm": 0.118, "abbe_number": null, "onset_of_direct_absorption_at_1_per_μm_eV": 2.65, "onset_above_band_gap_eV": 0.17, "onset_of_direct_absorption_at_10_per_μm_eV": 2.98, "direct_absorption_at_589_nm_per_μm": 0, "efficiency_of_an_ideal_solar_cell_0.5_μm_thick_by_direct_absorption_percent": 8.6}, "ground_state": {"method": "r²SCAN", "program": "dft", "energy_above_hull_meV_per_atom": 0, "magnetic_order": "none"}, "notes_on_the_results": {"notes": ["Every transition is moved up by 0.40 eV, which makes the least direct gap 2.64 eV, as in HSE06. The band gap in HSE06 is 2.48 eV, and without phonons nothing is absorbed between the two.", "The transition across r²SCAN's least direct gap, at a point near k = (0.14, 0.14, 0), is weak: its Kane energy 2|p|²/m is 0.23 eV, as a mean over polarisations (0.35 across c and 0.00 along c). The first transition at that point whose mean Kane energy is 1 eV or more lies 0.47 eV higher.", "Some polarisation reaches 1 per μm at 2.64 eV, and at 2.95 eV all of them do, a spread of 0.31 eV. By axis, it is first reached at 2.64 eV across c and 2.95 eV along c.", "Up to 10 eV, the mean ε₂, smoothed, has peaks of 4.4 at 3.1 eV, 8.1 at 4.3 eV, 8.3 at 5.0 eV and 7.7 at 7.3 eV.", "The mean index rises by 0.2684 from 656 to 486 nm, for an Abbe number of 6.8, which doesn't count, since the crystal absorbs at or near those wavelengths.", "Sunlight (AM1.5G) offers 6.5 mA/cm² above the band gap of 2.48 eV, of which a film 500 nm thick on a mirror, with no reflection at its front, absorbs 4.3 by direct transitions. With only the radiative loss of a perfect absorber with that gap, a film's efficiency would be 8.6%.", "Spin–orbit coupling, which is left out, narrows the least direct gap by 0.13 eV, and may move the onsets by as much."]}, "run_times": {"this_property": ["HSE06 single point with band energies (24 atoms, 3×3×3 k-mesh, bands at 5 k-points): 40 s on 16 vCPUs (AMD EPYC).", "r²SCAN single point with independent-particle optics, 2 runs (24 atoms, 50 k-points): 23 s (1 k-point for the optics, 40 empty bands) and 7.5 min (97 empty bands) on 4 vCPUs (AMD EPYC).", "Together these used 42 vCPU-minutes."]}}